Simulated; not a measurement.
{"formula": "Sr2ZnUS5", "space_group": "Cmc2_1", "property": "altermagnetism and spin splitting", "method": {"name": "r²SCAN", "program": "dft", "known_error": "Its classing of a given order agreed with a second analysis for all 137 antiferromagnets in our tests, so it is as sure as the calculated order and structure."}, "notes": ["These values belong to the calculated collinear order, which may well not be the real one, and another order would have others.", "The values leave out spin–orbit coupling.", "The remaining notes are on the crystal's structure and ground state.", "A partly filled 5f shell has several states in r²SCAN, and a calculation can end in one that is up to 0.1 eV per atom above the lowest, with another gap and another ranking of the magnetic orders.", "The moments on uranium are the spins alone, without the orbital moment, which opposes the spin and is usually as large or larger. The real moments on uranium, and their order, may be quite different, or they may vanish.", "r²SCAN puts the filled 5f levels of uranium too high and the empty ones too low, so the real gap may be much wider than r²SCAN's.", "r²SCAN can choose the wrong magnetic order, or give one to a crystal that really has none."], "caution": "Some of these results are doubtful; see the notes after them.", "values": {"is_altermagnet": false, "largest_spin_moment_within_a_sphere_μB": 1.89, "best_other_order_less_best_altermagnet_meV_per_magnetic_atom": -0.8}, "structure": {"cell": {"a": 4.042, "b": 17.347, "c": 12.416}, "sites": [["Sr", "4a", 0, 0.108, 0], ["Sr", "4a", 0, 0.1222, 0.3624], ["Zn", "4a", 0, 0.4459, 0.2488], ["U", "4a", 0, 0.2042, 0.664], ["S", "4a", 0, 0.0489, 0.6489], ["S", "4a", 0, 0.2911, 0.0173], ["S", "4a", 0, 0.3094, 0.3131], ["S", "4a", 0, 0.356, 0.6776], ["S", "4a", 0, 0.4976, 0.9119]], "relaxed_in": "r²SCAN", "starting_structure": "a calculated one from the Alexandria database"}, "ground_state": {"method": "r²SCAN", "program": "dft", "energy_above_hull_meV_per_atom": 28, "magnetic_order": "antiferromagnetic", "kind_of_order_is_decided_in_this_method": false}, "notes_on_the_results": {"notes": ["In the calculated order, spins are parallel out to 8.82 Å, and opposed in all of the U–U pairs at 8.91 Å and in all at 9.42 Å. The real crystal's pattern can be another.", "It isn't an altermagnet, since a translation takes one spin's atoms to the other's, which makes the two spins' bands the same at every k-point. Of the orders that were searched, the best altermagnet lies within 1 meV per U of it, which is too close to rank. That compares the best order of each sort on the structure and k-points of the search's rougher runs, and so leaves out what each gains by relaxing.", "The remaining notes are on the crystal's structure and ground state.", "The magnetic order is undecided, since the lowest states are too close to rank with confidence."]}}